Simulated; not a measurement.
{"reaction": "[Sn(HPO₄)(OH)₄(H₂O)]²⁻ + 2 H⁺ + 2 e⁻ ⇌ [Sn(HPO₄)(OH)₂]²⁻ + 3 H₂O", "what": "Reduction of Sn(IV) with 1 × phosphate, at a net charge of −2, to Sn(II), with a proton for each electron", "ligand": {"name": "phosphate", "as_a_neutral_molecule": "H₃PO₄", "SMILES_without_its_movable_protons,_and_with_its_donors_numbered": "[O-:1]P([O-:2])([O-:3])=[O:4]"}, "about": "An equilibrium in water at 25 °C and infinite dilution, of the sort that decides what wet etches, cleans and polishes dissolve and keep in solution. A complex here has one central atom, and is given in its lowest form found, with whatever number of bound waters that has. Ions and ligands are crossed to fill series, so many of these species would really precipitate, polymerise or react further, or form too slowly to be seen, and none of that is considered.", "series": ["Reduction of M(IV) with 1 × phosphate, at a net charge of −2, to M(II), with a proton for each electron", "Reduction of Sn(IV) with 1 × L, at a net charge of −2, to Sn(II), with a proton for each electron", "Reduction of Sn(IV) with n × phosphate, at a net charge of −2, to Sn(II), with a proton for each electron", "Reduction of Sn(IV) with 1 × phosphate, at a net charge of q, to Sn(II), with a proton for each electron"], "method": {"solvent": "There are two models of the water, both inside a continuum. The fuller one gives each solute 12 explicit outer waters, beyond any that are bound to its centre. The other has no outer waters. The continuum has no hydrogen bonds, and hydrates small or highly charged ions too weakly, so without outer waters a reaction that neutralises charge is often too favourable by many powers of ten.", "structures": "The learned potential OrbMol-v2, with a cheap continuum and corrections from DFT, searched the number of bound waters, the donors, the protons' places, the shape and the conformation. The lowest forms were then relaxed in B3LYP-D4 by PySCF, in C-PCM water with SMD's radii, with def2-SVP on H to F, def2-TZVP on heavier atoms (less the main groups' f functions), and diffuse functions on N, chalcogens and halogens. They were ranked by their free energy in ωB97M-V, the main method, less 8 kJ/mol for each bound water, which is our estimate of its gain from outer waters. The lowest was given outer waters, as were any close second and any likely form with one or two more bound waters, which may last only among outer ones. The lowest of those was then taken, by that method and the potential's vibrations, or by DFT's own where those were in doubt. It's used in every method. The model with no outer waters uses the form from which that cluster was begun, which needn't be its own lowest. Except under its clusters, a species is described below as it is with no outer waters.", "outer_waters": "The learned potential searched about 250 arrangements of the outer waters on that form, and B3LYP-D4 relaxed the whole of the likeliest cluster in which the solute keeps its protons and ligands. Its vibrations are from one-sided differences of DFT's forces, less the potential's estimate of their anharmonic error. A solute X has the chemical potential of X(H₂O)₁₂, less that of (H₂O)₁₂ at a twelfth of the liquid's concentration. One minimum so stands for the liquid's many arrangements. Bound waters may come off as it relaxes, which leaves more than 12 outer ones, and those further ones are subtracted at water's own chemical potential. The solute's conformation isn't searched again among the waters, so it may keep an inner hydrogen bond that they would really open. A free ligand, or an ion with only water's ligands, usually has the mean of two or three independent searches. Any CCSD(T) value with outer waters is ωB97M-V's, plus what CCSD(T) changes in the reaction without them, in which each proton is for this counted as H₃O⁺ less H₂O. There is none if a species has another form among the waters.", "free_energies": "All methods share the terms for nuclear motion: a rigid rotor with B3LYP-D4's unscaled harmonic vibrations, from differences of its forces, with Grimme's free-rotor entropy for modes under about 100 cm⁻¹. Small imaginary wavenumbers, which waters' nearly free turns often give, count as real. The terms include the spin's multiplicity and the symmetry number, which for a complex and its clusters is that of its donors on the nearest ideal polyhedron, halved if it's chiral and its ligand isn't. A linear complex has the whole molecule's, if that is larger. Other forms, conformers and orbital degeneracy aren't counted. Solutes are at 1 mol/L, and water is the pure liquid.", "energies": "Final energies are single points by PySCF, in the def2-TZVPD basis with density fitting, in SMD's continuum of water at 25 °C, with SMD18's radii for Br and I and at least 2 Å for each metal. Elements past Kr have def2's scalar-relativistic core potentials, and there is no other relativity, no spin–orbit coupling and no counterpoise correction. The second continuum is C-PCM, with 1.2 times the van der Waals radii (1.32 Å for H, and at least 2.4 Å for metals) and no surface tensions. The values in a vacuum are on the same structures. There most ions with two or more negative charges don't bind their last electrons, which only the basis holds in. CCSD(T) is a composite estimate of its basis limit in a vacuum, with ωB97M-V's solvation energy added: Hartree–Fock in quadruple zeta, MP2's correlation extrapolated from triple and quadruple zeta (both by PySCF), and Psi4's DLPNO-CCSD(T) less its local MP2 in triple zeta, with its normal cut-offs, but for a tight one on pairs and looser ones on triples. The bases are jun-cc-pV(n+d)Z for H, B to F and Al to Cl, cc-pwCVnZ for the d block, and aug-cc-pwCVnZ less its highest diffuse shell for the heavier p block, with core potentials from Cu on. The d block's outer cores and the heavier p block's d shells are correlated, and other cores are frozen. On 14 small reactions of ours, the local approximation was 0.014 eV (0.6% of their mean size) from canonical CCSD(T) on average, and at most 0.04 eV (3%), and bound every complex a little too weakly.", "water": "With outer waters, a water molecule's chemical potential is the step from (H₂O)₁₂ to (H₂O)₁₃, by the means of about 16 searches of each. Without them, it's that of one molecule in the continuum, at 55.34 mol/L.", "electrons": "The electron is at the standard hydrogen electrode, with H₂ gas at 1 bar calculated in the same method.", "properties": "Charges, spins and Wiberg's bond orders are of ωB97M-V's orbitals in SMD, in intrinsic atomic orbitals that are built on the free atoms' Hartree–Fock orbitals. The frontier levels are that calculation's too, where the lowest empty one is often a diffuse state, and the dipole is about the centre of mass.", "tests": "Of 464 species that were searched again with twice the starts, 13 came out over 14 kJ/mol lower with outer waters, which is 2.5 powers of ten in a constant, and 13 as much higher. The largest fall was 25 kJ/mol. Of 925 searches of outer waters on ions that had several, 1 ended over 25 kJ/mol above their middle one, or the lower of two. Such a stray is left out, but wouldn't be noticed in a complex with a ligand, which nearly always has only one. In 189 reactions with no outer waters, ωB97M-V/def2-QZVPPD was 2.9 kJ/mol from the main method on average (4.2% of their free energies' mean size). In 189 reactions with no outer waters, ωB97M-V by Psi4 was 0.9 kJ/mol from the main method on average (1.3% of their free energies' mean size).", "runs": "The runs below include those on rival forms, whose warnings needn't apply to the forms that are used."}, "results": [{"model": "with 12 outer waters", "equation": "[Sn(HPO₄)(OH)₄(H₂O)]²⁻ + 2 H⁺ + 2 e⁻ ⇌ [Sn(HPO₄)(OH)₂]²⁻ + 3 H₂O", "known_error": "Against 76 potentials that were measured, or follow from measured constants, ωB97M-V's values with 12 outer waters were 0.20 V off on average (34% of their mean size), with a mean error of +0.12. The other methods' average misses were: PBE0-D3(BJ) 0.19, r²SCAN-D4 0.31, CCSD(T) 0.08 (on 12). Between like-charged cases that differ only in the ion or the ligand, the 104 changes were off by 35% of their measured mean size, and 96% of the 83 of 0.2 V or more had the right sign. Within one oxidation state, the 46 changes were off by 14% of their measured mean size, and 100% of the 35 of 0.2 V or more had the right sign. The check of ωB97M-V, whose marks were 0.3 V, 50% and 85%, was passed. For the 2 with this case's charges, the mean error was −0.12. For the 4 with this ion, the mean error was −0.08. For the 2 with this ligand, the mean error was −0.11.", "scatter": "Independent searches of one solute's outer waters scatter by about 6 kJ/mol, which here is a standard deviation of about 0.04 in the value.", "standard potential against the hydrogen electrode, in V": {"ωB97M-V": 0.08, "PBE0-D3(BJ)": 0.2, "r²SCAN-D4": 0.01, "CCSD(T)": 0.06}, "agreement": "The 4 methods agree in sign, and span 0.19. They share the structures and the model of the water, whose errors aren't in that spread."}, {"model": "with no outer waters", "equation": "[Sn(HPO₄)(OH)₄(H₂O)]²⁻ + 2 H⁺ + 2 e⁻ ⇌ [Sn(HPO₄)(OH)₂]²⁻ + 3 H₂O", "known_error": "Against 76 potentials that were measured, or follow from measured constants, ωB97M-V's values with no outer waters were 0.47 V off on average (83% of their mean size), with a mean error of +0.43. The other methods' average misses were: PBE0-D3(BJ) 0.36, r²SCAN-D4 0.27, LC-ωPBE-D3(BJ) 0.44, CCSD(T) 0.29 (on 12). Between like-charged cases that differ only in the ion or the ligand, the 104 changes were off by 29% of their measured mean size, and 99% of the 83 of 0.2 V or more had the right sign. Within one oxidation state, the 46 changes were off by 18% of their measured mean size, and 100% of the 35 of 0.2 V or more had the right sign. The check of ωB97M-V, whose marks were 0.3 V, 50% and 85%, was missed. For the 2 with this case's charges, the mean error was −0.19. For the 4 with this ion, the mean error was +0.70. For the 2 with this ligand, the mean error was +0.31.", "standard potential against the hydrogen electrode, in V": {"ωB97M-V": 0.17, "PBE0-D3(BJ)": 0.23, "r²SCAN-D4": 0.06, "LC-ωPBE-D3(BJ)": 0.1, "CCSD(T)": 0.16}, "agreement": "The 5 methods agree in sign, and span 0.17, or 100% of ωB97M-V's value. They share the structures and the model of the water, whose errors aren't in that spread.", "in_another_continuum": {"ωB97M-V in C-PCM": 0.12}}], "change_per_unit_of_pH_V": -0.059, "free_energy's_parts_kJ_per_mol, with H₂ as the reductant": {"ωB97M-V energy in a vacuum": 118.4, "ωB97M-V SMD solvation": -117.5, "B3LYP-D4 nuclear motion, with spin and symmetry": -34.3, "total with no outer waters": -33.5, "ωB97M-V change to the model with outer waters": 18.5, "total with 12 outer waters": -14.9}, "species": [{"species": "[Sn(HPO₄)(OH)₄(H₂O)]²⁻", "spin": "singlet", "coordination_number": 6, "shape": "octahedral", "opposite_each_other": ["H₂O and OH", "OH and OH", "OH and phosphoryl O of HPO₄"], "bonds_to_the_centre": [{"donor": "phosphoryl O of HPO₄", "B3LYP-D4_lengths_Å": [2.112], "ωB97M-V_bond_orders": [0.44]}, {"donor": "OH", "B3LYP-D4_lengths_Å": [2.043, 2.05, 2.057, 2.073], "ωB97M-V_bond_orders": [0.57, 0.56, 0.55, 0.51]}, {"donor": "H₂O", "B3LYP-D4_lengths_Å": [2.273], "ωB97M-V_bond_orders": [0.29]}], "ωB97M-V_charges_e": {"Sn": 1.93, "HPO₄": -1.63, "OH, on average": -0.59, "H₂O": 0.06}, "the_ligands'_movable_protons_are_on": {"phosphoryl O": 1}, "most_positive_proton": {"on": "O", "ωB97M-V_charge_e": 0.421, "B3LYP-D4_bond_length_Å": 0.971}, "ωB97M-V_levels_eV": {"highest filled": -9.813, "lowest empty": 0.501}, "ωB97M-V_dipole_D": 15.4, "ωB97M-V_SMD_solvation_energy_kJ_per_mol": -854.7, "CCSD_T1_diagnostic": 0.0148, "B3LYP-D4_zero_point_energy_kJ_per_mol": 272.3, "symmetry_number": 1, "searched": {"relaxations by the learned potential": 220, "constitutions ranked by DFT": 15, "forms that DFT began to relax": 9}, "other_forms": [{"form": "[Sn(H₂PO₄)(OH)₅]²⁻", "spin": "singlet", "shape": "octahedral", "donors": {"phosphoryl O of H₂PO₄": 1, "OH": 5}, "the_ligands'_movable_protons_are_on": {"phosphoryl O": 2}, "free_energy_above_it_with_no_outer_waters_kJ_per_mol": {"ωB97M-V": 0.6, "PBE0-D3(BJ)": 0.5, "r²SCAN-D4": -0.7, "LC-ωPBE-D3(BJ)": 0.9}}, {"form": "[Sn(HPO₄)(OH)₄]²⁻", "spin": "singlet", "shape": "octahedral", "donors": {"phosphoryl O of HPO₄": 2, "OH": 4}, "the_ligands'_movable_protons_are_on": {"phosphoryl O": 1}, "free_energy_above_it_with_no_outer_waters_kJ_per_mol": {"ωB97M-V": 3.4, "PBE0-D3(BJ)": 8.1, "r²SCAN-D4": 11.1, "LC-ωPBE-D3(BJ)": 4.2}}], "B3LYP-D4_harmonic_wavenumbers_cm⁻¹": "49 102 109 127 146 158 165 176 178 194 201 204 217 230 258 276 279 314 385 405 453 470 493 502 512 527 531 551 698 794 810 816 824 838 884 926 998 1102 1149 1287 1597 2582 3049 3780 3791 3792 3795 3799", "B3LYP-D4_atoms_Å": "Sn 0.000 0.000 0.000; O 1.348 1.612 0.215; P 0.997 3.101 0.563; O 0.313 3.022 2.028; O -0.060 3.601 -0.423; O 2.226 3.953 0.686; O -1.003 0.777 1.640; O -1.234 1.481 -1.203; O -1.535 -1.281 -0.482; O 1.046 -0.409 -1.715; O 1.060 -1.231 1.240; H -0.302 2.226 2.038; H -1.955 0.831 1.468; H -1.115 1.348 -2.158; H -0.833 2.405 -0.983; H -1.404 -2.125 -0.022; H 0.661 -1.194 -2.133; H 1.768 -1.668 0.742", "forms_compared_with_outer_waters": {"about": "Each is from its own search, and as DFT left it. Their free energies are by ωB97M-V and the learned potential's vibrations, and are unsure by about 10 kJ/mol. ", "forms": [{"form": "[Sn(HPO₄)(OH)₄(H₂O)]²⁻", "spin": "singlet", "shape": "octahedral", "donors": {"phosphoryl O of HPO₄": 1, "OH": 4, "H₂O": 1}, "the_ligands'_movable_protons_are_on": {"phosphoryl O": 1}, "free_energy_kJ_per_mol": 0}, {"form": "[Sn(H₂PO₄)(OH)₅]²⁻", "spin": "singlet", "shape": "octahedral", "donors": {"phosphoryl O of H₂PO₄": 1, "OH": 5}, "the_ligands'_movable_protons_are_on": {"phosphoryl O": 2}, "free_energy_kJ_per_mol": 29}]}, "its_clusters_with_outer_waters": [{"hydrogen_bonds_given_to_the_outer_waters": 2, "hydrogen_bonds_taken_from_them": 10, "ωB97M-V_charge_on_them_e": -0.55, "B3LYP-D4_bonds_to_the_centre_Å": {"phosphoryl O of HPO₄": [2.135], "OH": [2.052, 2.053, 2.06, 2.066], "H₂O": [2.216]}, "ωB97M-V_chemical_potential_less_that_with_no_outer_waters_kJ_per_mol": -33.8}], "the_first_cluster's_B3LYP-D4_atoms_Å": "Sn 0.000 0.000 0.000; O 0.729 2.002 -0.140; P -0.143 3.290 0.078; O -0.735 3.143 1.564; O -1.312 3.262 -0.908; O 0.695 4.540 0.034; O -1.342 0.667 1.421; O -1.362 0.708 -1.598; O -0.958 -1.815 -0.178; O 1.354 -0.531 -1.448; O 1.292 -0.462 1.527; H -1.053 2.173 1.668; H -2.287 0.600 1.132; H -0.960 0.715 -2.521; H -1.506 1.682 -1.407; H -0.968 -2.268 0.680; H 1.397 -1.499 -1.486; H 2.199 -0.512 1.189; O -0.412 1.093 -4.049; H 0.548 0.880 -4.060; H -0.444 2.079 -3.949; O -0.583 3.784 -3.505; H -0.933 3.632 -2.594; H 0.304 4.173 -3.323; O -3.537 -1.641 -0.954; H -3.523 -1.439 -1.901; H -2.577 -1.716 -0.696; O 1.819 4.844 -2.510; H 2.351 4.024 -2.386; H 1.382 4.920 -1.632; O -3.932 3.150 -0.171; H -2.996 3.201 -0.484; H -3.881 3.588 0.706; O -1.640 -1.192 3.466; H -0.906 -1.820 3.298; H -1.524 -0.510 2.763; O 2.279 0.547 -3.641; H 1.958 0.060 -2.823; H 2.832 -0.080 -4.130; O 3.379 4.299 0.621; H 3.658 3.712 -0.101; H 2.410 4.398 0.464; O 3.005 2.447 -1.723; H 2.935 1.819 -2.474; H 2.224 2.235 -1.162; O 0.647 -2.724 2.803; H 0.936 -1.921 2.285; H 0.507 -3.415 2.138; O -3.994 0.530 0.728; H -4.043 1.413 0.290; H -3.930 -0.150 0.018; O -3.163 4.383 2.259; H -3.438 3.952 3.083; H -2.273 4.012 2.069"}, {"species": "[Sn(HPO₄)(OH)₂]²⁻", "spin": "singlet", "coordination_number": 3, "shape": "trigonal pyramidal", "bonds_to_the_centre": [{"donor": "phosphoryl O of HPO₄", "B3LYP-D4_lengths_Å": [2.189], "ωB97M-V_bond_orders": [0.47]}, {"donor": "OH", "B3LYP-D4_lengths_Å": [2.094, 2.159], "ωB97M-V_bond_orders": [0.63, 0.52]}], "ωB97M-V_charges_e": {"Sn": 1.02, "HPO₄": -1.77, "OH, on average": -0.62}, "the_ligands'_movable_protons_are_on": {"phosphoryl O": 1}, "most_positive_proton": {"on": "O", "ωB97M-V_charge_e": 0.378, "B3LYP-D4_bond_length_Å": 0.97}, "ωB97M-V_levels_eV": {"highest filled": -8.666, "lowest empty": 1.046}, "ωB97M-V_dipole_D": 18.09, "ωB97M-V_SMD_solvation_energy_kJ_per_mol": -879.9, "CCSD_T1_diagnostic": 0.0169, "B3LYP-D4_zero_point_energy_kJ_per_mol": 138.2, "symmetry_number": 1, "searched": {"relaxations by the learned potential": 220, "constitutions ranked by DFT": 21, "forms that DFT began to relax": 9}, "other_forms": [{"form": "[Sn(PO₄)(OH)]²⁻", "spin": "singlet", "shape": "trigonal pyramidal", "donors": {"phosphoryl O of PO₄": 2, "OH": 1}, "free_energy_above_it_with_no_outer_waters_kJ_per_mol": {"ωB97M-V": 4.7, "PBE0-D3(BJ)": 8.1, "r²SCAN-D4": 11.6, "LC-ωPBE-D3(BJ)": 4.3}}], "B3LYP-D4_harmonic_wavenumbers_cm⁻¹": "50 132 158 178 193 214 238 324 369 387 395 454 495 512 529 571 722 795 860 890 975 1020 1123 1325 2914 3503 3788", "B3LYP-D4_atoms_Å": "Sn 0.000 0.000 0.000; O 0.422 -0.503 -2.088; P 1.308 -1.710 -2.562; O 2.692 -1.618 -1.938; O 1.277 -1.868 -4.062; O 0.558 -3.014 -1.944; O -0.281 -2.108 0.367; O 2.033 -0.207 0.456; H 2.441 -0.716 -0.279; H -1.220 -2.304 0.519; H 0.206 -2.798 -1.020", "its_clusters_with_outer_waters": [{"hydrogen_bonds_given_to_the_outer_waters": 0, "hydrogen_bonds_taken_from_them": 10, "ωB97M-V_charge_on_them_e": -0.75, "B3LYP-D4_bonds_to_the_centre_Å": {"phosphoryl O of HPO₄": [2.209], "OH": [2.123, 2.169]}, "ωB97M-V_chemical_potential_less_that_with_no_outer_waters_kJ_per_mol": -42.4}], "the_first_cluster's_B3LYP-D4_atoms_Å": "Sn 0.000 0.000 0.000; O 0.227 -1.209 -1.835; P 0.482 -2.747 -1.883; O 1.742 -3.096 -1.103; O 0.471 -3.264 -3.309; O -0.782 -3.402 -1.130; O -1.030 -1.719 0.829; O 1.863 -0.810 0.617; H 1.969 -1.685 0.185; H -1.950 -1.497 1.043; H -0.984 -2.851 -0.298; O 1.739 0.539 -5.311; H 1.650 0.543 -6.275; H 2.078 -0.370 -5.087; O -1.618 -3.365 4.922; H -0.975 -3.212 4.184; H -1.839 -2.478 5.243; O 3.798 0.438 -0.767; H 4.550 0.596 -0.179; H 3.094 0.027 -0.189; O -0.686 0.276 -3.963; H -0.375 -0.240 -3.182; H 0.138 0.441 -4.478; O 2.586 -1.942 -4.618; H 3.167 -1.873 -3.821; H 1.796 -2.414 -4.270; O 1.633 -4.694 1.130; H 1.660 -4.141 0.314; H 1.115 -4.154 1.767; O 2.049 -5.423 -3.888; H 2.910 -5.031 -4.096; H 1.478 -4.648 -3.664; O -1.511 -2.229 -4.899; H -0.785 -2.678 -4.402; H -1.332 -1.280 -4.710; O 0.151 -3.015 2.862; H 0.873 -2.395 3.122; H -0.318 -2.534 2.125; O 3.972 -1.956 -2.221; H 4.006 -1.082 -1.769; H 3.208 -2.411 -1.788; O -3.149 -2.922 -2.707; H -2.688 -2.655 -3.535; H -2.407 -3.129 -2.105; O 2.219 -1.205 3.219; H 1.964 -0.391 3.678; H 2.114 -1.000 2.243"}], "run_times": ["a search by a learned potential (OrbMol-v2, with a cheap continuum), with single points and forces by B3LYP-D4 in C-PCM water in PySCF, 2 runs (17 to 18 atoms): 307 to 356 s each on 16 vCPUs (AMD EPYC).", "relaxation of the likeliest forms by B3LYP-D4 in C-PCM water, in PySCF, 2 runs (17 to 18 atoms): 664 to 674 s each on 8 vCPUs (AMD EPYC, Intel Xeon).", "a search by a learned potential (OrbMol-v2, with a cheap continuum), with single points by B3LYP-D4 in C-PCM water in PySCF (3 atoms): 18 s on 8 vCPUs (AMD EPYC).", "relaxation of the likeliest forms by B3LYP-D4 in C-PCM water, in PySCF (3 atoms): 17 s on 4 vCPUs (AMD EPYC).", "vibrations by B3LYP-D4 in C-PCM water, in PySCF, 3 runs (2 to 8 atoms): 5 to 170 s each on 4 vCPUs (AMD EPYC).", "def2-TZVPD single points in PySCF, in four functionals in SMD water, and in ωB97M-V also in C-PCM and a vacuum, 10 runs (2 to 18 atoms): 5 to 739 s each on 4 vCPUs (AMD EPYC, Intel Xeon).", "vibrations by B3LYP-D4 in C-PCM water, in PySCF, 4 runs (11 to 18 atoms): 159 to 379 s each on 16 vCPUs (AMD EPYC, Intel Xeon).", "a search of outer waters by a learned potential (OrbMol-v2, with a cheap continuum), 3 runs (47 to 54 atoms): 846 to 973 s each on 32 vCPUs (AMD EPYC).", "relaxation with outer waters by B3LYP-D4 in C-PCM water, in PySCF, 3 runs (47 to 54 atoms): 717 to 1,623 s each on 16 vCPUs (AMD EPYC).", "def2-TZVPD single points in PySCF, in three functionals in SMD water, 2 runs (54 atoms): 849 to 2,068 s each on 32 vCPUs (AMD EPYC).", "vibrations with outer waters by B3LYP-D4 in C-PCM water, in PySCF, 5 runs (47 to 54 atoms): 1,428 to 2,095 s each on 32 vCPUs (AMD EPYC, Intel Xeon).", "a search for forms with more bound waters by a learned potential (OrbMol-v2, with a cheap continuum), with single points by B3LYP-D4 in C-PCM water in PySCF (17 atoms): 87 s on 8 vCPUs (Intel Xeon).", "def2-TZVPD single points in PySCF, in three functionals in SMD water (47 atoms): 918 s on 16 vCPUs (Intel Xeon).", "relaxation by B3LYP-D4 in C-PCM water, in PySCF (2 atoms): 17 s on 4 vCPUs (AMD EPYC)."]}